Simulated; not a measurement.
{"formula": "CaMnSiO4(OH)", "space_group": "P2_12_12_1", "property": "band gap and magnetic moments under pressure", "method": {"name": "r²SCAN+U (U = 1.7 eV on Mn), from cells of slightly less and more volume with the shape and atoms relaxed, at 0 K", "program": "dft", "known_error": "In our tests of r²SCAN on nine mostly stiff crystals without moments, the gap's dE/d ln V was on average 1.0 eV from the measured one and its dE/dP 7 meV per GPa, though a soft crystal's error per GPa can be many times that, and those tests say nothing of a magnet's slopes."}, "notes": ["The remaining notes are on the crystal's structure and ground state.", "In our tests on oxides, the gap in r²SCAN with a U missed measured ones by 0.5 eV on average, and was about as often too wide as too narrow.", "r²SCAN+U can choose the wrong magnetic order, or give one to a crystal that really has none."], "values": {"gap_slope_with_pressure_meV_per_GPa": -18.2, "gap_slope_with_log_volume_eV": 2.05, "least_direct_gap_slope_with_log_volume_eV": 2.63, "log_moment_slope_with_log_volume": 0.13, "hydrostatic_bulk_modulus_GPa": 113}, "structure": {"cell": {"a": 5.856, "b": 7.237, "c": 8.714}, "sites": [["Ca", "4a", 0.0203, 0.1224, 0.3222], ["Mn", "4a", 0.2468, 0.2567, 0.9966], ["H", "4a", 0.0259, 0.9277, 0.9757], ["Si", "4a", 0.0114, 0.6315, 0.8185], ["O", "4a", 0.0024, 0.1071, 0.0591], ["O", "4a", 0.0096, 0.9566, 0.5643], ["O", "4a", 0.0793, 0.7992, 0.9408], ["O", "4a", 0.2271, 0.1599, 0.7751], ["O", "4a", 0.2382, 0.6236, 0.7092]], "relaxed_in": "r²SCAN+U (U = 1.7 eV on Mn)", "starting_structure": "a measured one from the Crystallography Open Database"}, "ground_state": {"method": "r²SCAN+U", "program": "dft", "energy_above_hull_meV_per_atom": 0, "band_gap_eV": 1.41, "magnetic_order": "ferromagnetic"}, "notes_on_the_results": {"notes": ["With 2% less and more volume (steps of 0.02 in ln V), and the shape and atoms relaxed, in the same magnetic order, the pressure changes by +2.40 and −2.12 GPa, which is a bulk modulus of 113 GPa. Each 1% of volume changes a by 0.37%, b by 0.44% and c by 0.19%.", "The r²SCAN+U gap changes by −42 meV when squeezed and by +40 meV when stretched, so dE/d ln V is 2.05 eV and dE/dP is −18.2 meV per GPa.", "The least direct gap changes by −53 meV when squeezed and by +52 meV when stretched, so its dE/d ln V is 2.63 eV and its dE/dP is −23.3 meV per GPa.", "The integral of the spin density's size, which is 0.46 μB per atom, changes by −0.25% when squeezed and by +0.26% when stretched, so d ln m/d ln V is 0.13. The net moment doesn't change.", "The remaining notes are on the crystal's structure and ground state.", "The gap depends on the magnetic order: on the k-points of the final runs in r²SCAN+U, an order with opposed spins at +1.3 meV per Mn has a gap about 0.3 eV wider than the given order's."]}, "run_times": {"this_property": ["r²SCAN+U relaxation in a fixed cell, 6 runs (36 atoms, 120 k-points, spin-polarised): from 67 s (3 steps) to 2.1 min (6 steps) on 16 vCPUs (AMD EPYC), summing to 9.9 min.", "r²SCAN+U single point with band energies, 3 runs (36 atoms, 120 k-points, spin-polarised): from 55 s (bands at 29 k-points) to 72 s (bands at 49 k-points) on 16 vCPUs (AMD EPYC), summing to 3.1 min.", "Together these used 3.5 vCPU-hours."]}}